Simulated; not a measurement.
{"formula": "YMn2GeN", "space_group": "Cmcm", "property": "relaxed structure and formation energy", "method": {"name": "r²SCAN", "program": "dft", "known_error": "On magnetic metals in our tests, it missed measured formation enthalpies by 0.08 eV per atom and volumes by 2% on average. Its competing phases and elements may have used any of our builds. Put on one zero, their energies agreed within 0.13 meV per atom in nine of ten, but about one magnetic run in fifty ended in another state."}, "notes": ["A learned potential took the relaxation's first steps, and DFT finished it. No distortion of lower symmetry was looked for, except any that an order of spins or orbitals brings, so the crystal may be unstable against one.", "The hull is built from a list of measured and predicted phases of these elements, in the same method. Most of those were relaxed by a learned potential and then loosely by DFT, which in a few left the potential's cell as it was.", "In our tests the cohesive energies of 22 transition metals missed by 0.4 eV per atom on average, and a compound carries its elements' errors in proportion.", "The states at the Fermi level are averaged over about 0.1 eV.", "Our list of phases has no other structure of this formula, so none was compared.", "r²SCAN can give a metal moments that are too large, or that the real one lacks, and can choose the wrong order."], "structure": {"cell": {"a": 3.611, "b": 11.327, "c": 7.35}, "sites": [["Y", "4c", 0, 0.4654, 0.25], ["Mn", "8f", 0, 0.1622, 0.0506], ["Ge", "4c", 0, 0.7379, 0.25], ["N", "4a", 0, 0, 0]], "relaxed_in": "r²SCAN", "before_relaxation": {"source": "a calculated one from the Alexandria database", "space_group": "Cmcm", "cell": {"a": 3.645, "b": 10.749, "c": 7.162}, "sites": [["Y", "4c", 0, 0.459, 0.25], ["Mn", "8f", 0, 0.1638, 0.0551], ["Ge", "4c", 0, 0.7354, 0.25], ["N", "4a", 0, 0, 0]]}}, "values": {"formation_energy_eV_per_atom": -0.856, "energy_above_hull_meV_per_atom": 37, "cohesive_energy_eV_per_atom": 4.71, "band_gap_eV": 0.0, "states_at_fermi_level_per_eV_per_atom": 0.39, "unenhanced_sommerfeld_coefficient_mJ_per_K2_per_mol_of_atoms": 0.91, "density_g_per_cm3": 6.31, "volume_Å3_per_atom": 15.03, "magnetic_order": "antiferromagnetic", "kind_of_order_is_decided_in_this_method": true, "net_moment_μB_per_formula_unit": 0.0, "dimensions_of_bonding": 3, "is_polar": false, "nearest_neighbours_Å": {"Mn–N": 1.87, "Mn–Ge": 2.48, "Y–N": 2.61}, "neighbours": {"Y": "4 N at 2.61 Å, 3 Ge (1 at 3.09 and 2 at 3.15 Å), 8 Mn (4 at 3.20 and 4 at 3.22 Å) and 2 Y at 3.61 Å", "Mn": "1 N at 1.87 Å, 3 Ge at 2.48 Å, 3 Mn (2 at 2.79 and 1 at 2.93 Å) and 4 Y (2 at 3.20 and 2 at 3.22 Å)", "Ge": "6 Mn at 2.48 Å and 3 Y (1 at 3.09 and 2 at 3.15 Å)", "N": "2 Mn at 1.87 Å (180° apart) and 4 Y at 2.61 Å [NMn₂Y₄ octahedron]"}, "shortest_distances_of_other_pairs_Å": {"Ge–Ge": 3.61}, "lowest_mixture_of_other_formulas": [{"formula": "YN", "space_group": "Fm-3m", "share_of_atoms": 0.4, "formation_energy_eV_per_atom": -1.959, "structure_is_from": "the Materials Project"}, {"formula": "Mn5Ge3", "space_group": "P6_3/mcm", "share_of_atoms": 0.32, "formation_energy_eV_per_atom": -0.193, "structure_is_from": "the Materials Project"}, {"formula": "Mn5Ge2", "space_group": "Ibam", "share_of_atoms": 0.28, "formation_energy_eV_per_atom": -0.169, "structure_is_from": "the Materials Project"}], "energy_above_that_mixture_meV_per_atom": 37}, "notes_on_the_results": {"notes": ["Through its 4 N, Y shares edges with 4 Y, and corners with 4 Y (Y–N–Y 180°). That count leaves out Mn and Ge.", "The formation energy is relative to hcp Y (ferromagnetic in r²SCAN, unlike the real metal; the moments lower that metal by about 40 meV per Y atom), antiferromagnetic δ-Mn (lower in r²SCAN than its usual form), diamond Ge and N₂ molecules."]}, "run_times": {"relaxation_and_ground_state": ["The learned potential PET-OMat, first guess at the structure, which DFT may not use (10 atoms): 9 s on 4 vCPUs (AMD EPYC).", "r²SCAN single point, 5 runs (10 atoms): from 11 s (288 k-points, light settings) to 27 s (288 k-points, spin-polarised, light settings) on 4 vCPUs (AMD EPYC), summing to 1.8 min.", "r²SCAN single point, 13 runs (spin-polarised): from 10 s (10 atoms, 288 k-points, light settings) to 28 s (20 atoms, 144 k-points, light settings) on 16 vCPUs (AMD EPYC), summing to 3.9 min.", "r²SCAN relaxation, 5 runs (10 atoms, spin-polarised): from 17 s (300 k-points, 9 steps) to 30 s (600 k-points, 4 steps) on 16 vCPUs (AMD EPYC), summing to 1.9 min.", "r²SCAN single point with band energies (10 atoms, 600 k-points, bands at 235 k-points, spin-polarised): 51 s on 16 vCPUs (AMD EPYC).", "Together these used 1.9 vCPU-hours."]}}